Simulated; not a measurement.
{"formula": "In2TeO6", "space_group": "P321", "property": "point defect", "of": {"defect": "interstitial H"}, "method": {"name": "HSE06 supercell at one k-point, with the atoms held where r²SCAN left them after a search in PBEsol, and corrected for its size", "program": "VASP 6.6.1, with our DFT code for the band gap and the permittivities, and pydefect 0.10.1 for the correction", "known_error": "Hydrogen's levels were 0.09 eV from measured ones on average in eight semiconductors, though in wide gaps it came out deep where a shallow state is also seen."}, "notes": ["Charges from +1 to −1 were calculated, in a supercell of 81 atoms whose images lie 10.2 Å apart. There, at one mean-value k-point, away from Γ, VASP relaxed ten defect structures with PBEsol, and then, with r²SCAN, the best at each charge that the defect held. A relaxation stops, often at its first step in the second functional, once it is predicted to gain under 4 meV more in the first or 8 meV in the second, and that gain is counted. One that runs out of steps may have up to 50 meV left. The size correction (after Kumagai and Oba) uses a static permittivity of 11.3 to 11.7 by axis.", "Only its likeliest places were calculated, so a lower one may have been missed. Only the nearest neighbours are listed, so longer bonds may be left out.", "The remaining notes are on the crystal's structure and ground state.", "The gap of an oxide of Zn, Cd, In or tetravalent Sn in r²SCAN is often half the real one."], "caution": "Some of these results are doubtful; see the notes after them.", "structure": {"cell": {"a": 8.923, "c": 4.845}, "sites": [["In", "3e", 0.3698, 0, 0], ["In", "3f", 0.7065, 0, 0.5], ["Te", "1a", 0, 0, 0], ["Te", "2d", "1/3", "2/3", 0.4913], ["O", "6g", 0.0864, 0.2059, 0.2194], ["O", "6g", 0.1285, 0.5887, 0.2677], ["O", "6g", 0.2206, 0.46, 0.7148]], "relaxed_in": "r²SCAN", "starting_structure": "a calculated one from the Materials Project"}, "values": {"host_band_gap_eV": 3.09, "stable_charges": [1, 0], "transition_levels": [{"charges": "+1/0", "above_valence_band_eV": 3.06, "below_conduction_band_eV": 0.03, "kind": "shallow donor"}]}, "ground_state": {"method": "r²SCAN", "program": "our DFT code", "energy_above_hull_meV_per_atom": 0, "magnetic_order": "none"}, "notes_on_the_results": {"notes": ["VASP then ran HSE06 on two of the defect's structures and on the perfect cell, with the atoms held. Those are the states that were stable in r²SCAN or might become so, and the hybrid hasn't tested any other charge. The valence-band top is the perfect cell's highest level, moved by r²SCAN's step from its k-point to the true top, and the gap of 3.1 eV is HSE06's by our DFT code. These values leave out spin–orbit coupling, which hardly changes the ground state's gap.", "As the Fermi level rises through the gap, the defect's charge goes from +1 to 0. (+1/0) is shallow: no deeper state of its electron was found, and a hydrogen-like model with a calculated band mass of 0.24 free-electron masses binds it by roughly 0.025 eV. No negative state was found to be stable in the gap.", "Counting from the valence-band top, the study from r²SCAN's energies, in the same gap, has (+1/0) shallow, about 0.025 eV from the conduction-band bottom by a hydrogen-like model.", "At a charge of +1, it has 1 O at 1.03 Å.", "In HSE06 some of the charge is in a band at a charge of 0, so that state is left out.", "These further numbers aren't settled. A state at a charge of 0 isn't counted, since some of the charge is in a band. If it is counted, then by HSE06's own states, at +1 and 0, (+1/0) lies 0.52 eV inside the conduction band. The energy of so spread an electron depends on the cell. At its one k-point, the perfect crystal's lowest empty level lies 0.78 eV above the conduction-band bottom, and the electron gains up to 0.13 eV by exchange with itself.", "A shallow level's depth isn't the hybrid's own, since the model takes its mass and permittivity from the study in r²SCAN. HSE06 often makes so wide a gap too narrow, by a few tenths of an eV or, in the widest, by over 2 eV, so levels may lie further from one edge or both than is given, and one just inside the true gap may be missed.", "The remaining notes are on the crystal's structure and ground state.", "An estimate puts this formula's other structure higher. It rests on a stored DFT result in our DFT code's r²SCAN+rVV10, shifted by a fit to the scale of our DFT code's r²SCAN. Only the shift depends on a structure that a learned potential relaxed."]}, "run_times": {"this_property": ["Our DFT code, r²SCAN single point (27 atoms, 36 k-points): 20 s on 4 vCPUs (Intel Xeon 6975P-C).", "Our DFT code, HSE06 single point with band energies (27 atoms, 36 k-points, bands at 1 k-point): 66 s on 16 vCPUs (AMD EPYC).", "Our DFT code, r²SCAN single point with band energies (27 atoms, 72 k-points, bands at 4 k-points): 27 s on 4 vCPUs (Intel Xeon 6975P-C).", "Our DFT code, r²SCAN DFPT Γ-point phonons, permittivity and Born charges with their ground state (27 atoms, 45 k-points, further k-points of its own for the field's response): 2.2 min on 16 vCPUs (AMD EPYC).", "pydefect, finite-size charge corrections, 14 runs: 2 to 4 s each on 4 vCPUs, summing to 36 s.", "Its runs, timed or not, include those on the perfect crystal, and the semilocal search for the defect's structures."]}}